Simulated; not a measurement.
{"title": "The resistivity that dilute Cl adds to Al2Y", "method": "Plane-wave PAW DFT in our DFT code, at 570 eV with a Fermi–Dirac smearing of 0.1 eV. In a small cell of 96 sites, r²SCAN relaxed each defect from one or more shaken starts with no symmetry, and the lowest end was searched for lower electronic and magnetic states in each functional but LAK, which is run without spin, and only where r²SCAN finds no moment. A moment that gains under 0.01 eV is dropped. That form, and up to two within 0.2 eV of it, were then relaxed with their symmetry held in a large cell of 192 sites at the crystal's own lattice, which chose between them. The resistivity is that of a lone defect in the infinite metal, to all orders in the large cell's self-consistent potential (on 3×3×3 k-points), and is averaged over its equivalent sites and orientations. One at.% is one defect for each 100 of the crystal's atoms. PBEsol, RPBE and LAK take the same structure, scaled to their own volume of the crystal. It's the cold, dilute limit, with no phonons, clusters or Kondo effect, and with no spin–orbit coupling unless that is named.", "our tests": "In our r²SCAN tests on about ten symmetric defects in six good metals, a denser mesh or a smearing of 0.04 eV changed the resistivity by at most 2%, and a cell of half the size by at most 4% (or 5% for one very weak scatterer). On 28 impurities' places, about twice as many fresh starts of the same kinds found nothing lower by more than about 0.01 eV, but other kinds of start often did. The functionals' spread is no bound on the error. Every guest between the sites also had a separate search, which began with it in a host atom's place. That found a lower form for about one in twelve, all in compounds, and their records give that form or tell of it. About half of all the guests between the sites also had a wider search in VASP, which led to a form lower than ours for about 4% of them, so some of the rest probably have one too. Where H, B, C, N, O, F, P, S, Cl or Ar stands for a host atom, it was also searched from farther off that site. That found a lower form or pair at about one site in five, as their records say. Other guests had that search only in a few roomy hosts. About 600 of the searched sites also had a wider search in VASP, which led to a still lower form or pair at about 4% of them, so some of the rest probably have one too.", "lab check": "This method passed its lab check on elemental metals. The main method differed from the measured residual resistivities of 67 solutes and vacancies, in 12 elemental metals, by 30% on average, where our limit for passing is 35%. The 6 vacancies were off by a factor of 1.6 on average (5 too high), and the 12 solutes in cobalt by a factor of 1.6 on average (11 too low). The worst was a magnetic solute, too low by a factor of 4.9 in r²SCAN, but within a quarter in three other functionals. The main method differed from 6 less certain values, among them Ru's only two, by a factor of 2.3 on average. We found no measurement for Rh, Ir or a compound.", "host": {"formula": "Al2Y", "structure": "C15", "space group": "Fd-3m (227)", "a, b and c in r²SCAN, Å": [7.855, 7.855, 7.855]}, "defects": [{"defect": "Cl between the sites", "the added resistivity in the dilute limit, in µΩ·cm per at.%, as a mean over directions": {"r²SCAN": 41.3, "PBEsol": 43.0, "RPBE": 40.9, "LAK": 40.2}, "the methods' range, as % of their mean": 7, "that resistivity from the small cell, in r²SCAN": {"relaxed": 40.9}, "the relaxed defect, in r²SCAN": {"nearest atoms' distances from it, Å (and those of their sites in the perfect crystal)": ["2 Al at 2.25 (1.71)", "1 Y at 2.48 (1.95)", "2 Y at 2.71 (2.78)"], "largest move of a host atom, Å": 0.54, "swelling of the crystal at a fixed number of sites, Å³, from the stress": 27.2, "Bader charge, e": -1.27, "host atoms' median Bader charges, e": {"Y": 1.39, "Al": -0.69}}, "search": {"starts": 4, "of which ended in this form": 4}}, {"defect": "Cl on the Y site", "the added resistivity in the dilute limit, in µΩ·cm per at.%, as a mean over directions": {"r²SCAN": 45.8, "PBEsol": 42.9, "RPBE": 42.9, "LAK": 48.9}, "the methods' range, as % of their mean": 13, "that resistivity from the small cell, in r²SCAN": {"relaxed": 45.5, "with the host's atoms left on their sites": 29.8}, "the relaxed defect, in r²SCAN": {"nearest atoms' distances from it, Å (and those of their sites in the perfect crystal)": ["4 Y at 2.98 (3.40)", "12 Al at 3.41 (3.26)"], "largest move of a host atom, Å": 0.42, "swelling of the crystal at a fixed number of sites, Å³, from the stress": 4.3, "Bader charge, e": -0.89, "host atoms' median Bader charges, e": {"Y": 1.39, "Al": -0.69}}, "search": {"starts": 2, "of which ended in this form": 2}}, {"defect": "Cl bound to a vacancy on the Al site", "the added resistivity in the dilute limit, in µΩ·cm per at.%, as a mean over directions": {"r²SCAN": 39.6, "PBEsol": 38.8, "RPBE": 38.5, "LAK": 40.4}, "the methods' range, as % of their mean": 5, "that resistivity from the small cell, in r²SCAN": {"relaxed": 39.3, "with the host's atoms left on their sites": 36.6}, "the relaxed defect, in r²SCAN": {"nearest atoms' distances from it, Å (and those of their sites in the perfect crystal)": ["1 Al at 2.49 (2.25)", "1 Y at 2.63 (2.43)", "2 Y at 2.88 (2.90)", "2 Al at 2.95 (2.78)"], "largest move of a host atom, Å": 0.25, "distance from the site's middle, Å": 0.89, "swelling of the crystal at a fixed number of sites, Å³, from the stress": 10.4, "Bader charge, e": -1.05, "host atoms' median Bader charges, e": {"Y": 1.39, "Al": -0.69}}, "search": {"starts": 2, "of which ended in this form": 2}}], "where it sits": {"about": "Each place's energy over the lowest one's, in eV, with any host atom that it replaces returned to the crystal. Vibrations are left out, and this doesn't say how much dissolves. The energies depend on the host's chemical potentials, and are given at the two outer bounds, where one of its own point defects costs nothing. A compound that forms a second phase first can stop an eV or more short of either. A functional is left out if those defects lack it, or if in it they would form by themselves. A place that is lowest at both bounds is lowest at any composition, and otherwise these don't settle it.", "at the bound that is rich in Al": {"between the sites": {"r²SCAN": 2.5, "PBEsol": 2.18, "RPBE": 2.41}, "on the Y site": {"r²SCAN": 0.0, "PBEsol": 0.0, "RPBE": 0.0}, "bound to a vacancy on the Al site": {"r²SCAN": 2.14, "PBEsol": 1.82, "RPBE": 1.94}}, "at the bound that is rich in Y": {"between the sites": {"r²SCAN": 1.69, "PBEsol": 1.56, "RPBE": 1.63}, "on the Y site": {"r²SCAN": 1.89, "PBEsol": 1.77, "RPBE": 1.55}, "bound to a vacancy on the Al site": {"r²SCAN": 0.0, "PBEsol": 0.0, "RPBE": 0.0}}, "halfway between those": {"between the sites": {"r²SCAN": 1.15, "PBEsol": 0.98, "RPBE": 1.24}, "on the Y site": {"r²SCAN": 0.0, "PBEsol": 0.0, "RPBE": 0.0}, "bound to a vacancy on the Al site": {"r²SCAN": 0.13, "PBEsol": 0.02, "RPBE": 0.2}}}, "series": ["The resistivity of Cl between the sites in conductors for wiring", "The resistivity of foreign atoms between the sites of Al2Y", "The resistivity of Cl in place of an atom in conductors for wiring", "The resistivity of foreign atoms on the Y site of Al2Y", "The resistivity of foreign atoms on the Al site of Al2Y"], "structures, in r²SCAN": {"crystal": {"primitive vectors, Å": [[0.0, 3.9274, 3.9274], [3.9274, 0.0, 3.9274], [3.9274, 3.9274, 0.0]], "atoms, Å": ["Y 5.8912 5.8912 5.8912", "Y 3.9274 3.9274 3.9274", "Al 2.9456 0.9819 2.9456", "Al 2.9456 2.9456 0.9819", "Al 0.9819 2.9456 2.9456", "Al 0.9819 0.9819 0.9819"], "supercell, in primitive vectors": [[-2, 2, -2], [2, -2, -2], [-2, -2, 2]]}, "Cl between the sites": {"place in the crystal, Å": [3.927, 3.927, 1.977], "nearest atoms, from there": ["Cl 0 0 0", "Al 1.279 1.279 -1.34", "Al -1.279 -1.279 -1.34", "Y 0 0 2.475", "Y 1.917 -1.917 0.019", "Y -1.917 1.917 0.019", "Al -0.98 0.98 -3.027", "Al 0.98 -0.98 -3.027", "Al 3.006 1.06 0.973", "Al 1.06 3.006 0.973", "Al -1.06 -3.006 0.973", "Al -3.006 -1.06 0.973", "Al -0.984 2.956 2.954", "Al -2.956 0.984 2.954", "Al 2.956 -0.984 2.954", "Al 0.984 -2.956 2.954", "Y 0.004 3.952 -1.986", "Y -0.004 -3.952 -1.986", "Y -3.952 -0.004 -1.986", "Y 3.952 0.004 -1.986", "Al 3.065 3.065 -0.962", "Al -3.065 -3.065 -0.962", "Y -2.007 -2.007 3.935", "Y 2.007 2.007 3.935", "Y -2 -2 -4.044", "Y 2 2 -4.044"]}, "Cl on the Y site": {"place in the crystal, Å": [5.891, 5.891, 5.891], "nearest atoms, from there": ["Cl 0 0 0", "Y -1.72 1.72 1.72", "Y 1.72 -1.72 1.72", "Y 1.72 1.72 -1.72", "Y -1.72 -1.72 -1.72", "Al -3.062 -1.067 1.067", "Al -3.062 1.067 -1.067", "Al 3.062 1.067 1.067", "Al 3.062 -1.067 -1.067", "Al 1.067 3.062 1.067", "Al -1.067 3.062 -1.067", "Al 1.067 1.067 3.062", "Al -1.067 -1.067 3.062", "Al 1.067 -3.062 -1.067", "Al -1.067 -3.062 1.067", "Al 1.067 -1.067 -3.062", "Al -1.067 1.067 -3.062"]}, "Cl bound to a vacancy on the Al site": {"place in the crystal, Å": [2.946, 0.982, 2.946], "nearest atoms, from there": ["Cl 0.44 0.641 0.44", "Al -1.969 0.015 -1.969", "Al 0.038 -2.044 2.009", "Al 2.009 -2.044 0.038", "Al -0.109 2.075 -2.08", "Al -2.08 2.075 -0.109", "Al 2.11 -0.137 2.11", "Y 2.941 0.984 -0.95", "Y -0.95 0.984 2.941", "Y 0.973 -1.002 -2.988", "Y -2.988 -1.002 0.973", "Y -0.996 -2.997 -0.996", "Y 1.018 3.139 1.018", "Al -3.913 1.966 1.968", "Al 1.968 1.966 -3.913", "Al -1.969 -1.966 3.919", "Al 3.919 -1.966 -1.969", "Al -1.961 3.928 1.96", "Al 3.923 1.958 1.975", "Al 1.975 1.958 3.923", "Al 1.96 3.928 -1.961", "Al -1.974 -1.974 -3.934", "Al -3.934 -1.974 -1.974", "Al -1.98 -3.941 1.971", "Al 1.971 -3.941 -1.98"]}}, "run_times": ["r²SCAN relaxation of the perfect crystal in our DFT code (6 atoms): 11 s on 8 vCPUs (AMD EPYC).", "r²SCAN relaxations from several starts, without symmetry, in our DFT code, 3 runs (96 to 97 atoms): 1,331 to 3,948 s each on 16 vCPUs (AMD EPYC, AMD EPYC 9755, Intel Xeon).", "r²SCAN search for lower electronic states in our DFT code, 3 runs (96 to 97 atoms): 456 to 1,699 s each on 16 vCPUs (AMD EPYC 9755, Intel Xeon 6975P-C, Intel Xeon Platinum 8259CL).", "PBEsol stresses of the perfect crystal, for its volume, in our DFT code (6 atoms): 15 s on 8 vCPUs (AMD EPYC).", "PBEsol search for lower electronic states in our DFT code, 3 runs (96 to 97 atoms): 245 to 435 s each on 16 vCPUs (Intel Xeon 6975P-C).", "RPBE stresses of the perfect crystal, for its volume, in our DFT code (6 atoms): 16 s on 8 vCPUs (AMD EPYC).", "RPBE search for lower electronic states in our DFT code, 3 runs (96 to 97 atoms): 321 to 447 s each on 16 vCPUs (AMD EPYC, AMD EPYC 9755, Intel Xeon 6975P-C).", "r²SCAN relaxation in our DFT code, 3 runs (192 to 193 atoms): 250 to 611 s each on 16 vCPUs (AMD EPYC, AMD EPYC 9755, Intel Xeon).", "r²SCAN residual resistivity in our DFT code, 8 runs (96 to 193 atoms): 62 to 733 s each on 16 vCPUs (AMD EPYC, AMD EPYC 9R45, Intel Xeon, Intel Xeon 6975P-C).", "PBEsol residual resistivity in our DFT code, 3 runs (192 to 193 atoms): 227 to 553 s each on 16 vCPUs (Intel Xeon 6975P-C).", "RPBE residual resistivity in our DFT code, 3 runs (192 to 193 atoms): 270 to 614 s each on 16 vCPUs (AMD EPYC 9755, AMD EPYC 9R45, Intel Xeon).", "LAK stresses of the perfect crystal, for its volume, in our DFT code (6 atoms): 31 s on 8 vCPUs (Intel Xeon).", "LAK residual resistivity in our DFT code, 2 runs (192 to 193 atoms): 253 to 556 s each on 16 vCPUs (AMD EPYC 9R45, Intel Xeon 6975P-C).", "r²SCAN single point on the perfect supercell in our DFT code, 2 runs (96 to 192 atoms): 13 to 31 s each on 16 vCPUs (AMD EPYC).", "PBEsol single point on the perfect supercell in our DFT code (192 atoms): 25 s on 16 vCPUs (AMD EPYC).", "RPBE single point on the perfect supercell in our DFT code (192 atoms): 29 s on 16 vCPUs (AMD EPYC).", "r²SCAN stresses of the perfect crystal, for its volume, in our DFT code (6 atoms): 29 s on 8 vCPUs (Intel Xeon).", "LAK residual resistivity in our DFT code, in which at least one calculation stopped for want of memory: 192 s on 16 vCPUs (AMD EPYC).", "LAK residual resistivity in our DFT code (192 atoms): 26 s on one H100."]}